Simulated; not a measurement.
{"formula": "CaMg2N2", "space_group": "P-3m1", "property": "infrared spectrum", "method": {"name": "r²SCAN, from the harmonic vibrations at Γ and the Born charges", "program": "dft", "known_error": "In our tests of r²SCAN on 200 measured infrared and Raman lines of 41 crystals, half of the frequencies were within 1.6% and nine in ten within 7%, soft ones worst, but no intensity was compared with a measurement."}, "notes": ["By symmetry, the optical modes are 2A1g + 2Eg, seen in Raman spectra alone; and 2A2u + 2Eu, seen in infrared spectra alone.", "The lines are at their harmonic, transverse frequencies. Stability away from Γ wasn't calculated. Intensities are areas, averaged over directions and for a mole of the formula as it's written. A relative one has the largest as 100, and is null where symmetry forbids the line. Brackets give the direction of the field that is absorbed. Only the main shares of the kinetic energy are given. A line with no motion named may still stretch bonds.", "The remaining notes are on the crystal's structure and ground state.", "The gap in r²SCAN is typically 20 to 30% too narrow, by our tests."], "structure": {"cell": {"a": 3.53, "c": 6.055}, "sites": [["Ca", "1a", 0, 0, 0], ["Mg", "2d", "1/3", "2/3", 0.3598], ["N", "2d", "1/3", "2/3", 0.733]], "relaxed_in": "r²SCAN", "starting_structure": "a calculated one from the Materials Project"}, "values": {"infrared_active_lines": 4, "strongest_line_cm-1": 478, "its_intensity_km_per_mol": 2465, "total_intensity_km_per_mol": 4412, "highest_polar_longitudinal_frequency_cm-1": 657, "lines": [{"frequency_cm-1": 188, "symmetry": "Eu (⊥ c)", "relative_intensity": 14, "raman_active": false, "kinetic_energy": "Ca 66%, Mg 22%"}, {"frequency_cm-1": 265, "symmetry": "A2u (∥ c)", "relative_intensity": 52, "raman_active": false, "kinetic_energy": "N 64%, Ca 36%"}, {"frequency_cm-1": 282, "symmetry": "Eg", "relative_intensity": null, "raman_active": true, "kinetic_energy": "Mg 62%, N 38%"}, {"frequency_cm-1": 346, "symmetry": "A1g", "relative_intensity": null, "raman_active": true, "kinetic_energy": "Mg 77%, N 23%", "motion": "stretches Mg–N"}, {"frequency_cm-1": 404, "symmetry": "A2u (∥ c)", "relative_intensity": 13, "raman_active": false, "kinetic_energy": "Mg 58%, Ca 30%"}, {"frequency_cm-1": 478, "symmetry": "Eu (⊥ c)", "relative_intensity": 100, "raman_active": false, "kinetic_energy": "N 64%, Mg 36%", "motion": "stretches Mg–N"}, {"frequency_cm-1": 480, "symmetry": "Eg", "relative_intensity": null, "raman_active": true, "kinetic_energy": "N 62%, Mg 38%", "motion": "stretches Mg–N"}, {"frequency_cm-1": 517, "symmetry": "A1g", "relative_intensity": null, "raman_active": true, "kinetic_energy": "N 77%, Mg 23%"}]}, "ground_state": {"method": "r²SCAN", "program": "dft", "energy_above_hull_meV_per_atom": 0, "magnetic_order": "none"}, "notes_on_the_results": {"notes": ["The Born charges, as means over directions and each element's atoms, are 2.25 for Ca, 1.71 for Mg and −2.83 for N."]}, "run_times": {"this_property": ["r²SCAN DFPT Γ-point phonons, permittivity and Born charges with their ground state (5 atoms, 288 k-points, 288-point k-mesh for the field's response in a reduced basis): 64 s on 16 vCPUs (AMD EPYC)."]}}